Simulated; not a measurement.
{"material": "amorphous Si₅₅K₂₃Mg₂₂ oxide", "nominal_atomic_percent": {"K": 9.45, "Mg": 9.03, "O": 58.93, "Si": 22.59}, "how_its_cells_were_made": "The learned potential PET-MAD-S 1.6 cooled 6 melts of about 101 atoms (starting temperature 3800 to 4300 K) at 84 to 94 K/ps, with its pressure corrected to DFT's, to 45% of their starting temperature, and then to 300 K in a few ps. VASP, in r²SCAN+rVV10 without spin, then relaxed each glass's atoms and volume at 0 K. Springs kept the hot anions from pairing. So fast a quench leaves more disorder than a real glass has, and the composition may really crystallise or unmix.", "cell": "Number 2 of 6. One cell's values scatter about the glass's.", "atoms_in_the_cell": {"K": 10, "Mg": 9, "O": 60, "Si": 23}, "structure": {"method": "A learned potential's quench, last relaxed in r²SCAN+rVV10 by our DFT code.", "cubic_cell_side_angstrom": 11.394, "positions_angstrom": {"K": [[10.97, 5.82, 1.6], [7.61, 7.78, 0.89], [2.4, 10.6, 2.95], [10.17, 0.33, 8.11], [0.12, 2.72, 11.34], [10.45, 10.01, 3.2], [1.54, 3.06, 5.99], [10.42, 2.28, 3.41], [1.87, 5.45, 9.63], [7.8, 7.26, 7.48]], "Mg": [[7.11, 1.91, 9.26], [11.09, 10.75, 11.12], [4.82, 4.57, 1.1], [4.41, 1.09, 4.62], [5.57, 1.76, 1.25], [7.34, 1.07, 5.81], [3.69, 2.7, 10.49], [8.75, 5.16, 10.0], [5.2, 10.4, 7.01]], "O": [[0.69, 0.53, 9.96], [1.05, 10.99, 5.22], [8.49, 1.08, 10.31], [3.2, 7.31, 8.09], [1.29, 3.47, 2.22], [1.75, 0.87, 7.5], [5.72, 8.55, 4.24], [8.56, 3.61, 5.31], [6.66, 10.59, 5.68], [10.84, 2.8, 7.44], [5.5, 8.61, 7.79], [4.16, 8.93, 1.13], [7.04, 4.01, 9.56], [5.81, 0.29, 8.42], [4.98, 10.37, 10.6], [10.17, 6.9, 5.66], [3.67, 11.23, 5.95], [9.05, 7.1, 9.88], [8.53, 4.26, 2.87], [10.14, 9.58, 9.93], [8.36, 5.28, 0.5], [0.67, 9.52, 0.97], [0.29, 7.52, 10.57], [9.01, 4.7, 7.73], [10.78, 7.81, 8.06], [3.62, 8.44, 5.75], [5.51, 6.01, 8.55], [4.83, 3.37, 8.26], [4.51, 4.5, 10.52], [8.99, 2.74, 0.92], [7.43, 0.7, 1.36], [0.16, 5.35, 7.35], [7.98, 2.1, 7.41], [4.73, 7.79, 10.21], [9.63, 7.49, 3.06], [5.45, 1.59, 10.64], [3.7, 2.72, 1.16], [6.45, 3.52, 1.33], [2.5, 9.11, 10.51], [3.72, 4.31, 3.12], [6.62, 4.27, 6.74], [4.67, 6.24, 4.75], [2.03, 2.78, 9.46], [5.58, 1.92, 5.97], [5.59, 0.75, 3.05], [4.73, 6.39, 1.6], [10.07, 0.39, 1.03], [8.28, 8.59, 5.1], [6.18, 4.22, 4.05], [7.42, 10.11, 3.13], [2.17, 7.24, 0.96], [7.92, 6.1, 4.67], [2.94, 1.83, 3.62], [1.29, 7.4, 6.28], [3.34, 0.64, 9.58], [3.28, 7.91, 3.28], [10.6, 4.47, 9.7], [8.12, 1.07, 4.01], [4.14, 3.99, 5.74], [2.13, 9.7, 7.4]], "Si": [[10.6, 4.19, 8.12], [2.52, 8.22, 6.92], [5.54, 4.53, 9.28], [7.17, 0.34, 2.95], [5.29, 3.31, 6.69], [4.07, 9.09, 10.92], [3.62, 7.49, 1.73], [9.07, 7.26, 4.5], [10.34, 8.03, 9.65], [8.13, 3.62, 6.89], [1.84, 1.21, 9.1], [4.77, 7.47, 8.61], [2.1, 11.06, 6.41], [11.26, 6.87, 6.85], [4.34, 7.78, 4.5], [4.66, 4.7, 4.36], [7.01, 9.46, 4.58], [8.78, 1.15, 0.47], [7.76, 4.55, 4.24], [4.92, 0.34, 9.74], [2.77, 3.0, 2.53], [1.35, 8.4, 0.08], [7.99, 3.98, 1.32]]}}, "density": {"method": "The volume that VASP's r²SCAN+rVV10 gave after the learned potential's quench.", "known_error": "It was 4% from the measured density (root mean square) in 45 oxide glasses and dense films.", "g_per_cm3": 2.49}, "thermal_conductivity": {"method": "Calculated by the harmonic theory of Allen and Feldman, in r²SCAN+rVV10 without spin, by our plane-wave PAW DFT code. That relaxed the cell's atoms again at its volume, to 0.003 eV/Å, and found its force constants by perturbation theory, at 500 eV and Γ. They were interpolated to 4×4×4 wavevectors, with the long-ranged forces of the Born charges. A mode's diffusivity sums its couplings to the others by the heat flux, and we gave that sum's delta function a Gaussian's standard deviation of 1.3 meV, which is four spacings of the lower half of the modes. The modes have Bose–Einstein statistics, and the structure is frozen at every temperature. Anharmonicity, the long free paths of sound waves, any electrons' heat and a film's interfaces are left out.", "known_error": "It usually reads low, and it failed its check on films. For about 55 bulk oxide glasses at room temperature, it gave a median 0.8 of the measured value, and 0.65 to 1.1 for eight in ten. About a quarter of those were measured as diffusivities, which we multiplied by our own heat capacities. For 19 oxide and nitride films the median was 0.8 too, but that range was 0.5 to 1.6, and it predicted the changes between one laboratory's films no better than assuming none. In–Zn and In–Ga–Zn oxides read 0.45 to 0.75, and no oxide of Hf or Zr could be checked. Other temperatures are nearly unchecked, and the cold values can be much lower still, as Si₃N₄'s was at 100 K.", "at_300_k_w_per_m_k": 0.74, "along_x_y_and_z_at_300_k_w_per_m_k": [0.61, 0.813, 0.798], "by_temperature_w_per_m_k": {"100 K": 0.385, "150 K": 0.528, "200 K": 0.624, "250 K": 0.691, "300 K": 0.74, "400 K": 0.805, "500 K": 0.845, "600 K": 0.871}}, "dielectric_response": {"method": "Perturbation theory in r²SCAN+rVV10 by our DFT code, on a shifted 2×2×2 mesh, with the ions' part from the harmonic modes at Γ. One soft mode can dominate that part in a cell.", "known_error": "These weren't themselves checked against measurements. In 356 oxide cells both constants were a median 2% above those of a method in VASP, whose static constant erred by about 25% against measured oxides. That one was 1.6 to 1.8 times too high for five of nine films with much La or Zr, and only 0.4 to 0.6 of the four highest measured constants, those of Nb₂O₅, SrTa₂O₆, LaLuO₃ and a bismuth borate.", "electronic_dielectric_constant": 2.33, "static_dielectric_constant": 6.32, "mean_born_charges_e": {"K": 1.18, "Mg": 1.94, "O": -1.65, "Si": 3.02}}, "run_times": ["r²SCAN+rVV10 relaxation, perturbation theory with a field and Allen–Feldman sums in our DFT code (102 atoms): 492 s on 16 vCPUs (AMD EPYC)."]}